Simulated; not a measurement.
{"formula": "MnGaBrCl4", "space_group": "C2/m", "property": "orbital make-up of the electronic states", "method": {"name": "r²SCAN+U+rVV10 (U = 1.7 eV on Mn), with Löwdin's projections of the states", "program": "our DFT code", "known_error": "In our tests on eleven compounds of Cr to Ni, VASP's U, which acts on other orbitals than our DFT code's, gave the d states 1 to 9 points more of the valence edge, in one made the lowest empty state another band's, and moved the d states' centre up by up to 0.4 eV and the anion's p down by up to 0.6 in the five where those were compared, while another choice of orbitals often changes a share by 10 to 60% of itself."}, "notes": ["Our DFT code projects the states on free atoms' orbitals, made orthogonal by Löwdin's method, and our own script averages over energy, so counts and shares are approximate.", "A shell's centre is the mean energy of the middle 80% of its filled states, over all its element's atoms, and its marks are the means around their 10% and 90% points. Its count includes its share of the bonds, so a formally empty shell has one too.", "The U lowers the filled states of the shell that it acts on and raises the empty ones, so these figures depend on its size.", "The shares of the highest filled and the lowest empty state are means over any states that are degenerate with them. Those within 0.3 eV can differ, since a flatter band nearby can outweigh that state.", "The rest of the states lies in shells that aren't named, such as most elements' outer s, or in no orbital, as between the atoms. Most metals' empty p shells aren't projected on, so their neighbours' counts and shares take in part of that weight.", "These states are calculated without spin–orbit coupling, which would split Br 4p.", "The remaining notes are on the crystal's structure and ground state.", "In our tests on five chlorides and bromides, the gap in r²SCAN with a U was up to 1.5 eV too narrow.", "r²SCAN+U+rVV10 can choose the wrong magnetic order, or give one to a crystal that really has none."], "caution": "The crystal's structure or ground state is in some doubt; see the notes after the results.", "values": {"filled_shells": {"Mn 3d": {"electrons_per_atom": 5.2, "centre_eV": -2.98, "lower_mark_eV": -4.1, "upper_mark_eV": -1.0}, "Ga 4s": {"electrons_per_atom": 0.9, "centre_eV": -8.69, "lower_mark_eV": -15.5, "upper_mark_eV": -5.5}, "Ga 4p": {"electrons_per_atom": 1.5, "centre_eV": null, "lower_mark_eV": null, "upper_mark_eV": -2.5}, "Br 4p": {"electrons_per_atom": 5.5, "centre_eV": -1.32, "lower_mark_eV": -3.3, "upper_mark_eV": -0.2}, "Cl 3p": {"electrons_per_atom": 5.4, "centre_eV": -2.44, "lower_mark_eV": -4.6, "upper_mark_eV": -1.2}}, "shares_within_0.3_eV_of_the_valence_band_top_percent": {"Br 4p": 64, "Mn 3d": 21, "Cl 3p": 11, "Ga 4p": 1, "the rest": 2}, "shares_within_0.3_eV_of_the_conduction_band_bottom_percent": {"Ga 4s": 31, "Mn 3d": 24, "Cl 3p": 19, "Ga 4p": 2, "Br 4p": 1, "the rest": 23}, "shares_of_the_highest_filled_state_percent": {"Br 4p": 62, "Mn 3d": 22, "Cl 3p": 13, "Ga 4p": 1, "the rest": 2}, "shares_of_the_lowest_empty_state_percent": {"Ga 4s": 34, "Cl 3p": 19, "Mn 3d": 15, "Br 4p": 1, "Ga 4p": 1, "the rest": 30}}, "structure": {"cell": {"a": 12.105, "b": 7.089, "c": 10.352, "beta": 116.9}, "sites": [["Mn", "4i", 0.0418, 0, 0.1837], ["Ga", "4i", 0.3879, 0, 0.6503], ["Br", "4i", 0.1674, 0, 0.0458], ["Cl", "4i", 0.301, 0, 0.7885], ["Cl", "4i", 0.2733, 0, 0.4158], ["Cl", "8j", -0.0154, 0.2557, 0.3045]], "relaxed_in": "r²SCAN+U+rVV10 (U = 1.7 eV on Mn)", "starting_structure": "a calculated one from the Alexandria database"}, "ground_state": {"method": "r²SCAN+U+rVV10", "program": "our DFT code", "energy_above_hull_meV_per_atom": 54, "magnetic_order": "antiferromagnetic"}, "notes_on_the_results": {"notes": ["Part of Ga 4p lies far down, among the s bands, which pull its lower mark down to −15.5 eV, and can pull its centre too, which comes out at −7.80 eV, so neither is given as a value.", "Energies are from the valence-band top, and states are counted down to −12 eV, or −17 for Ga 4s, Ga 4p, Br 4p and Cl 3p. A shell may have gaps between its marks, so its centre is a mean and needn't be a level. Weight in a distant band can pull a mark far out, and the centre too.", "The remaining notes are on the crystal's structure and ground state.", "The crystal's relaxation moved far from the starting structure."]}, "run_times": {"this_property": ["Our DFT code, r²SCAN+U+rVV10 single point with density of states (14 atoms, 5×5×5 k-mesh, 10×10×10 k-mesh for the density of states, spin-polarised): 6.7 min on 16 vCPUs (Intel Xeon)."]}}